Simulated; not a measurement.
{"formula": "LiLaBi2", "space_group": "P4/nmm", "property": "relaxed structure and formation energy", "method": {"name": "r²SCAN+rVV10", "program": "dft", "known_error": "On compounds with a large volume per atom in our tests, it missed measured formation enthalpies by 0.06 eV per atom and volumes by 1.7% on average. Its competing phases and elements may have used one too. Put on one zero, their energies agreed within 0.13 meV per atom in nine of ten, but about one magnetic run in fifty ended in another state."}, "notes": ["A learned potential took the relaxation's first steps, and DFT finished it. No distortion of lower symmetry was looked for, except any that an order of spins or orbitals brings, so the crystal may be unstable against one.", "The hull is built from a list of measured and predicted phases of these elements, in the same method. Most of those were relaxed by a learned potential and then loosely by DFT, which in a few left the potential's cell as it was.", "Without spin–orbit coupling, which lowers free atoms of Tl, Pb, Bi and Po, the cohesive energy is too high.", "The states at the Fermi level are averaged over about 0.1 eV.", "A label such as Bi1 counts that element's sites, in the structure's order.", "Our list of phases has no other structure of this formula, so none was compared."], "structure": {"origin_choice": 2, "cell": {"a": 4.498, "c": 11.16}, "sites": [["Li", "2a", 0.75, 0.25, 0], ["La", "2c", 0.25, 0.25, 0.2583], ["Bi", "2b", 0.75, 0.25, 0.5], ["Bi", "2c", 0.25, 0.25, 0.8412]], "relaxed_in": "r²SCAN+rVV10", "before_relaxation": {"source": "a calculated one from the Materials Project", "space_group": "P4/nmm", "origin_choice": 2, "cell": {"a": 4.56, "c": 11.008}, "sites": [["Li", "2a", 0.75, 0.25, 0], ["La", "2c", 0.25, 0.25, 0.258], ["Bi", "2b", 0.75, 0.25, 0.5], ["Bi", "2c", 0.25, 0.25, 0.8419]]}}, "values": {"formation_energy_eV_per_atom": -0.904, "energy_above_hull_meV_per_atom": 0, "cohesive_energy_eV_per_atom": 3.64, "band_gap_eV": 0.0, "states_at_fermi_level_per_eV_per_atom": 0.32, "unenhanced_sommerfeld_coefficient_mJ_per_K2_per_mol_of_atoms": 0.76, "density_g_per_cm3": 8.29, "volume_Å3_per_atom": 28.23, "magnetic_order": "none", "formation_energy_with_spin_orbit_eV_per_atom": -0.899, "band_gap_with_spin_orbit_eV": 0.0, "states_at_fermi_level_with_spin_orbit_per_eV_per_atom": null, "dimensions_of_bonding": 3, "is_polar": false, "nearest_neighbours_Å": {"Li–Bi": 2.86, "Bi–Bi": 3.18, "La–Bi": 3.37}, "neighbours": {"Li": "4 Bi at 2.86 Å, 4 Li at 3.18 Å and 4 La at 3.66 Å", "La": "8 Bi (4 at 3.37 and 4 at 3.51 Å) and 4 Li at 3.66 Å", "Bi1": "4 Bi at 3.18 Å and 4 La at 3.51 Å", "Bi2": "4 Li at 2.86 Å and 4 La at 3.37 Å"}, "lowest_mixture_of_other_formulas": [{"formula": "LaBi2", "space_group": "C2/m", "share_of_atoms": 0.5, "formation_energy_eV_per_atom": -0.887, "structure_is_from": "our own calculations"}, {"formula": "Li3LaBi2", "space_group": "P-3m1", "share_of_atoms": 0.5, "formation_energy_eV_per_atom": -0.88, "structure_is_from": "the Materials Project"}], "energy_above_that_mixture_meV_per_atom": -20}, "notes_on_the_results": {"notes": ["The values with spin–orbit coupling rest on a further run, with no atom moved. All the others leave it out. Its states at the Fermi level have no value with spin–orbit coupling, since the further runs, on their own k-points, don't agree well enough with the ground state.", "The formation energy is relative to bcc Li, double hcp La and rhombohedral Bi.", "The relaxed crystal is itself among the listed phases, one from the Materials Project, and the Materials Project or the COD lists a sample in its space group.", "No moments survive from a start with parallel spins."]}, "run_times": {"relaxation_and_ground_state": ["r²SCAN+rVV10 single point, 4 runs (8 atoms): from 9 s (144 k-points, light settings) to 15 s (384 k-points) on 4 vCPUs (AMD EPYC), summing to 46 s.", "r²SCAN+rVV10 relaxation (8 atoms, 192 k-points, 6 steps): 11 s on 16 vCPUs (AMD EPYC).", "r²SCAN+rVV10 single point with band energies, 2 runs (8 atoms, 196 k-points): 10 s (bands at 121 k-points) and 12 s (bands at 334 k-points) on 16 vCPUs (AMD EPYC).", "r²SCAN+rVV10 single point with band energies, 2 runs (8 atoms, 196 k-points): 10 s (bands at 28 k-points) and 12 s (bands at 17 k-points) on 4 vCPUs (AMD EPYC).", "r²SCAN+rVV10 single point with density of states (8 atoms, 147 k-points, 1,176-point k-mesh for the density of states): 8 s on 16 vCPUs (AMD EPYC).", "r²SCAN+rVV10+SOC single point with density of states (8 atoms, 147 k-points, 1,176-point k-mesh for the density of states): 23 s on 16 vCPUs (AMD EPYC).", "Together these used 22 vCPU-minutes."]}}